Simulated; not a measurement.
{"formula": "Ge2TeS2", "space_group": "Cc", "property": "relaxed structure and formation energy", "method": {"name": "r²SCAN+rVV10", "program": "dft", "known_error": "On compounds with a large volume per atom in our tests, it missed measured formation enthalpies by 0.06 eV per atom and volumes by 1.7% on average. Its competing phases and elements may have used any of our builds. Put on one zero, their energies agreed within 0.13 meV per atom in nine of ten, but about one magnetic run in fifty ended in another state."}, "notes": ["A learned potential took the relaxation's first steps, and DFT finished it. No distortion of lower symmetry was looked for, except any that an order of spins or orbitals brings, so the crystal may be unstable against one.", "The values with spin–orbit coupling rest on a further run, with no atom moved. All the others leave it out.", "The hull is built from a list of measured and predicted phases of these elements, in the same method. Most of those were relaxed by a learned potential and then loosely by DFT, which in a few left the potential's cell as it was.", "A label such as Ge1 counts that element's sites, in the structure's order.", "The formation energy is relative to diamond Ge, trigonal Te and orthorhombic S₈.", "Our list of phases has no other structure of this formula, so none was compared.", "The gap in r²SCAN+rVV10 is typically 20 to 30% too narrow, by our tests."], "structure": {"cell": {"a": 9.668, "b": 14.206, "c": 6.706, "beta": 135.03}, "sites": [["Ge", "4a", 0, 0.0596, 0], ["Ge", "4a", 0.229, 0.2313, 0.1463], ["Te", "4a", 0.3291, 0.4151, -0.0218], ["S", "4a", 0.3203, 0.0742, 0.2941], ["S", "4a", 0.4578, 0.2965, 0.6099]], "relaxed_in": "r²SCAN+rVV10", "before_relaxation": {"source": "a calculated one from the Alexandria database", "space_group": "Cc", "cell": {"a": 9.291, "b": 14.748, "c": 6.893, "beta": 129.35}, "sites": [["Ge", "4a", 0, 0.0647, 0], ["Ge", "4a", 0.2229, 0.2394, 0.1486], ["Te", "4a", 0.3486, 0.4193, 0.0199], ["S", "4a", 0.3067, 0.0861, 0.2621], ["S", "4a", 0.4265, 0.2965, 0.5782]]}}, "values": {"formation_energy_eV_per_atom": -0.108, "energy_above_hull_meV_per_atom": 159, "cohesive_energy_eV_per_atom": 3.46, "band_gap_eV": 1.44, "gap_is_direct": false, "least_direct_gap_eV": 1.73, "density_g_per_cm3": 3.44, "volume_Å3_per_atom": 32.55, "magnetic_order": "none", "formation_energy_with_spin_orbit_eV_per_atom": -0.107, "band_gap_with_spin_orbit_eV": 1.37, "least_direct_gap_with_spin_orbit_eV": 1.68, "dimensions_of_bonding": 3, "is_polar": true, "nearest_neighbours_Å": {"Ge–S": 2.21, "Ge–Te": 2.57}, "neighbours": {"Ge1": "2 S at 2.21 and 2.30 Å (95° apart) and 2 Te at 2.57 and 2.63 Å [GeS₂Te₂ tetrahedron, angles 95 to 124°]", "Ge2": "3 S (1 at 2.35, 1 at 2.38 and 1 at 2.49 Å), 1 Ge at 2.96 Å and 1 Te at 3.25 Å [GeS₃Te, with angles of 85 to 143°; 1 more Te at 3.85 Å]", "Te": "3 Ge (1 at 2.57, 1 at 2.63 and 1 at 3.25 Å, the nearest two 92° apart)", "S1": "2 Ge at 2.21 and 2.35 Å (81° apart)", "S2": "3 Ge (1 at 2.30, 1 at 2.38 and 1 at 2.49 Å)"}, "lowest_mixture_of_other_formulas": [{"formula": "GeS2", "space_group": "I-42d", "share_of_atoms": 0.6, "formation_energy_eV_per_atom": -0.399, "structure_is_from": "the Materials Project"}, {"formula": "GeTe", "space_group": "R-3m", "share_of_atoms": 0.4, "formation_energy_eV_per_atom": -0.069, "structure_is_from": "Alexandria"}], "energy_above_that_mixture_meV_per_atom": 159}, "notes_on_the_results": {"notes": ["Through its 2 Te and 2 S, Ge1 shares edges with 2 Ge, and corners with 3 Ge (Ge–Te–Ge 92 to 163°). Through its 1 Te and 3 S, Ge2 shares edges with 2 Ge, and corners with 3 Ge (Ge–S/Te–Ge 90 to 163°).", "No moments survive from a start with parallel spins.", "The band gap is indirect, from the zone-boundary point k = (0, 1, 0) to a point near k = (0.19, 0.08, −0.5). The least direct gap lies at a point near k = (0.59, 0.34, −0.13). Here k is in the reciprocal axes of the conventional cell."]}, "run_times": {"relaxation_and_ground_state": ["The learned potential PET-MAD, first guess at the structure, which DFT may not use (10 atoms): 13 s on 4 vCPUs (AMD EPYC).", "r²SCAN+rVV10 single point, 2 runs (10 atoms): 9 s (3×3×3 k-mesh) and 23 s (36 k-points, spin-polarised) on 4 vCPUs (AMD EPYC).", "r²SCAN+rVV10 single point (10 atoms, 128 k-points): 9 s on 16 vCPUs (AMD EPYC).", "r²SCAN+rVV10 relaxation, 2 runs (10 atoms): 15 s (32 k-points, 7 steps) and 17 s (36 k-points, 11 steps) on 16 vCPUs (AMD EPYC).", "r²SCAN+rVV10 single point with band energies, 2 runs (10 atoms, 32 k-points): 10 s (bands at 51 k-points) and 12 s (bands at 65 k-points) on 16 vCPUs (AMD EPYC).", "r²SCAN+rVV10 single point with band energies, 2 runs (10 atoms, 32 k-points): 16 s (bands at 15 k-points) and 21 s (bands at 30 k-points) on 4 vCPUs (AMD EPYC).", "r²SCAN+rVV10+SOC single point with band energies (10 atoms, 3×3×3 k-mesh, bands at 13 k-points): 17 s on 16 vCPUs (AMD EPYC).", "Together these used 27 vCPU-minutes."]}}